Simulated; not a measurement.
{"formula": "KCaBeF5", "space_group": "C2/c", "property": "orbital make-up of the electronic states", "method": {"name": "r²SCAN, with Löwdin's projections of the states", "program": "our DFT code", "known_error": "In our tests on 61 crystals, our DFT code and VASP agreed within 0.05 eV on a centre and 1 point on a share nine times in ten, but another choice of orbitals often changes a share by 10 to 60% of itself, and typically moves a centre by 0.1 eV, or by 0.3 for an early metal's d and 0.7 for a metal's p."}, "notes": ["Our DFT code projects the states on free atoms' orbitals, made orthogonal by Löwdin's method, and our own script averages over energy, so counts and shares are approximate.", "A shell's centre is the mean energy of the middle 80% of its filled states, over all its element's atoms, and its marks are the means around their 10% and 90% points. Its count includes its share of the bonds, so a formally empty shell has one too.", "What a shell has below the lowest energy that is counted, as in the 2s bands of N, O and F, is left out, so its count can be short.", "Energies are from the valence-band top, and states are counted down to −12 eV, or −17 for K 3p. A shell may have gaps between its marks, so its centre is a mean and needn't be a level. Weight in a distant band can pull a mark far out, and the centre too.", "The shares of the highest filled and the lowest empty state are means over any states that are degenerate with them. Those within 0.3 eV can differ, since a flatter band nearby can outweigh that state.", "The empty d shell of Ca is projected on for the shares, and not for the counts.", "The d shell of Ca is wide enough to take in part of the neighbours' states, so its weight in the filled states can be too high.", "The remaining notes are on the crystal's structure and ground state.", "The gap of a halide in r²SCAN is typically 25 to 35% too narrow, by our tests."], "caution": "Some of these results are doubtful; see the notes after them.", "values": {"filled_shells": {"K 3p": {"electrons_per_atom": 6.0, "centre_eV": -9.16, "lower_mark_eV": -9.2, "upper_mark_eV": -9.1}, "F 2p": {"electrons_per_atom": 5.7, "centre_eV": -1.05, "lower_mark_eV": -2.6, "upper_mark_eV": -0.2}}, "shares_within_0.3_eV_of_the_valence_band_top_percent": {"F 2p": 98, "Ca 3d": 1, "the rest": 1}, "shares_within_0.3_eV_of_the_conduction_band_bottom_percent": {"Ca 3d": 4, "F 2p": 1, "the rest": 95}, "shares_of_the_highest_filled_state_percent": {"F 2p": 98, "Ca 3d": 1, "the rest": 1}, "shares_of_the_lowest_empty_state_percent": {"Ca 3d": 3, "the rest": 97}}, "structure": {"cell": {"a": 7.037, "b": 9.499, "c": 7.9, "beta": 113.31}, "sites": [["K", "4e", 0, 0.3452, 0.25], ["Ca", "4a", 0, 0, 0], ["Be", "4e", 0, 0.6883, 0.25], ["F", "4e", 0, 0.087, 0.25], ["F", "8f", 0.0957, 0.2154, 0.6425], ["F", "8f", 0.1672, 0.4102, 0.8903]], "relaxed_in": "r²SCAN", "starting_structure": "a calculated one from the Alexandria database"}, "ground_state": {"method": "r²SCAN", "program": "our DFT code", "energy_above_hull_meV_per_atom": 64, "magnetic_order": "none"}, "notes_on_the_results": {"notes": ["The highest energy at which K 3p holds most of the states is −9.05 eV, and the next band begins 5.75 eV above that.", "The rest of the states lies in shells that aren't named, such as most elements' outer s, or in no orbital, as between the atoms. At the conduction-band bottom it is so large that the named shells are a poor description. Most metals' empty p shells aren't projected on, so their neighbours' counts and shares take in part of that weight."]}, "run_times": {"this_property": ["Our DFT code, r²SCAN single point with density of states, 2 runs (16 atoms, 100 k-points, 968-point k-mesh for the density of states): 37 s each on 16 vCPUs (Intel Xeon).", "Of these, the runs added for the analysis of the shells (methods run: r²SCAN) used 9.9 vCPU-minutes.", "Of these, the runs added for the analysis of the band edges (methods run: r²SCAN) used 9.9 vCPU-minutes.", "A calculation may also rest on runs that weren't added for it."]}}